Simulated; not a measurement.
{"material": "amorphous SiO₂/largely crystalline HfO₂ with an oxide layer of 75% Gd and 25% Sr", "family": "dipole layers between amorphous silica and largely crystalline hafnia", "design": {"dopant": "Sr", "codopant": "Gd", "share": 75}, "added_cations_1e14_per_cm2": {"Gd": 5.44, "Sr": 1.81}, "method": "Learned potentials made this structure. NEP89 quenched the two films, and PET-MAD relaxed them, and then, with every mass set to 25 u, melted the middle of the stack at 5000 K, held it at 3200 K for 4.5 ps, cooled it to 1400 K in 9 ps and then to 100 K, and relaxed it. r²SCAN in VASP at 420 eV (PAW, Γ point, dipole correction) then relaxed it for up to 12 steps, towards 0.12 eV/Å. Atoms tagged 0 stayed where the potentials put them, and those tagged 2 moved as one body. A threshold shift is the vacuum step of a blank, which is the same stack with a layer of HfO₂, less this stack's. The learned potential is poor for open 4f shells, so it melted Y in place of Gd, and only the DFT relaxation tells the two apart. There Gd is trivalent, with its 4f electrons held in the core, so their levels are left out of the gap. Our DFT code has no PAW file of Eu, Gd or Yb with 4f in the core, so VASP calculated these cells. The undoped ones are our DFT code's.", "check_against_measurements": "This method missed its check: for six elements, differences between mean shifts were 0.32 V off, where 0.25 was allowed and predicting no change gives 0.44. That supports a large change's direction, and not its size. The other quantities are unchecked. Measured with Gd alone, in other stacks: about −0.35 V from a cap of unknown dose, though +0.11 V without the gate's silicon overlayer (Caraveo-Frescas et al., Applied Physics Letters, 2012). Measured with Sr alone, in other stacks: the most negative of five caps of unknown dose (Kirsch et al., Applied Physics Letters, 2008), whose shifts were 0.25 to 0.6 V in size (Sivasubramani et al., VLSI Symposium 2007).", "limits": "There is no silicon channel, gate metal or fixed charge, and the layer was put at the interface by hand. The potentials have no explicit long-range electrostatics. PET-MAD's energies favour large dipoles more than r²SCAN's do, so it probably exaggerates differences between layers. The slab's free faces can set its gap. The melt's height is fixed by an assumed volume for each oxide, which the added thickness mostly repeats.", "note": "This is one small glass. Its step scatters from glass to glass by 0.6 to 1.2 V, depending on the layer, so only the mean of many is a prediction. A state's shares are of its weight inside VASP's PAW spheres, and another division would give other shares.", "zero_of_the_shifts": "The blank only adds HfO₂ to HfO₂, which should shift nothing, yet its vacuum step lies 0.26 ± 0.05 V from that of the stack with no layer, for an unknown cause. So the zero of these shifts is unsure by about that much, and those from the blank were mostly more negative than the measured ones.", "threshold_shift_of_all_cells_V": {"mean": -0.618, "standard_error": 0.074, "cells": 128, "mean_from_the_stack_with_no_layer": -0.353}, "r2SCAN": {"vacuum_step_hafnia_less_silica_eV": -0.442, "slab_gap_eV": 4.183, "highest_filled_state_shares": {"O": 0.95, "Si": 0.0, "Hf": 0.05, "Gd": 0.0, "Sr": 0.0}, "lowest_empty_state_shares": {"O": 0.28, "Si": 0.07, "Hf": 0.42, "Gd": 0.2, "Sr": 0.03}, "threshold_shift_V": -1.146, "largest_force_left_eV_per_angstrom": 0.104, "dopants": {"Gd": {"effective_coordination_number": 5.32, "oxygen_bond_angstrom": 2.281, "share_of_its_oxygens_on_Si": 0.48, "share_of_its_oxygens_on_Hf": 0.55}, "Sr": {"effective_coordination_number": 5.38, "oxygen_bond_angstrom": 2.569, "share_of_its_oxygens_on_Si": 0.36, "share_of_its_oxygens_on_Hf": 0.73}}, "Si_O_Si_bridges": 42, "oxygens_on_one_Si": 12, "O_O_bonds": 0}, "structure_from_the_learned_potentials": {"cell_angstrom": [10.5, 10.5, 29.0], "elements": "O Si O O Si O O O O O O O Si Si O O Si Si O O Si O O O O O O Si Si O Si Si O Si Si Si O Si O O O Si Si O O O O O Si Si O O Si Si O O O O O O Si O O O O Si O O O O Si O O O O Hf O O Hf O O O O O O O Hf O O O O O O Hf O O O O Hf O O O Hf Hf O O Hf Hf O O O O O O O O Hf O Hf O Hf Hf O Hf O Hf O Hf O Hf Hf O Hf O O Hf O Hf Hf O O Hf O Hf Gd O O Gd Gd O Gd O Sr O Gd Sr O O O O O O Gd", "tags": "1110101000100111000001001001111110110001010111110001001000010100101100101222221122111122212121221122121111222111111212221222212121112121222112111111111111111111111", "positions_angstrom": [[2.212, 5.536, 9.919], [1.904, 6.612, 11.093], [10.443, 1.494, 10.295], [10.174, 3.996, 5.105], [2.42, 1.862, 12.593], [6.128, 1.006, 5.583], [5.706, 1.746, 10.075], [4.032, 7.667, 8.206], [0.287, 7.834, 7.421], [8.171, 8.088, 7.771], [6.964, 9.222, 11.488], [9.475, 1.37, 5.496], [5.433, 10.312, 6.477], [2.996, 4.235, 9.332], [9.9, 8.752, 9.717], [6.722, 7.148, 9.752], [9.619, 8.668, 8.171], [2.504, 10.096, 6.739], [2.319, 4.42, 5.484], [2.261, 8.677, 5.937], [0.765, 8.012, 5.877], [3.714, 1.86, 11.613], [1.303, 0.606, 6.366], [10.314, 9.224, 5.266], [7.713, 3.956, 13.904], [5.412, 8.695, 6.16], [7.575, 3.194, 5.407], [10.164, 7.056, 12.942], [5.942, 8.135, 10.762], [4.328, 4.029, 10.192], [6.142, 3.562, 13.81], [8.857, 1.216, 10.741], [10.201, 4.065, 9.732], [4.936, 7.294, 6.902], [4.91, 2.79, 11.04], [0.693, 2.933, 10.369], [6.409, 2.52, 7.709], [6.594, 1.3, 8.771], [6.242, 6.45, 7.349], [2.014, 2.944, 9.445], [8.523, 5.543, 8.329], [7.143, 8.164, 12.796], [10.264, 0.127, 6.15], [8.056, 0.964, 9.347], [1.297, 3.031, 11.938], [2.605, 6.306, 12.499], [5.65, 3.547, 12.255], [5.841, 7.305, 12.225], [9.132, 2.937, 5.814], [0.816, 5.0, 5.737], [6.099, 10.469, 7.96], [2.276, 8.097, 10.355], [6.217, 2.586, 6.084], [9.75, 4.507, 8.203], [0.303, 6.85, 11.417], [9.269, 3.171, 7.418], [0.504, 5.069, 7.335], [4.152, 6.164, 6.026], [0.719, 6.55, 5.173], [4.641, 8.96, 10.24], [3.755, 4.588, 6.256], [1.864, 0.361, 12.634], [2.544, 9.824, 8.331], [3.454, 4.271, 7.82], [6.985, 9.088, 14.106], [7.463, 6.754, 8.342], [2.827, 2.584, 13.987], [8.071, 2.239, 11.655], [3.888, 0.28, 6.336], [4.923, 3.544, 5.758], [3.352, 8.683, 9.244], [9.679, 10.195, 7.613], [7.226, 0.116, 16.721], [2.721, 2.362, 21.875], [10.495, 2.354, 22.07], [4.125, 7.604, 22.365], [2.753, 0.605, 23.826], [8.005, 0.606, 23.826], [8.938, 3.039, 15.201], [4.584, 2.109, 18.103], [10.489, 5.85, 22.074], [7.999, 4.105, 23.84], [0.092, 5.051, 17.968], [4.88, 4.071, 20.29], [2.44, 4.927, 16.161], [8.522, 7.324, 12.873], [9.372, 4.101, 22.365], [2.749, 4.102, 23.835], [0.314, 0.599, 23.884], [10.158, 8.136, 17.142], [2.712, 5.848, 21.878], [7.768, 5.874, 18.555], [7.962, 5.848, 21.88], [5.765, 9.187, 16.201], [7.972, 2.364, 21.879], [10.496, 9.349, 22.066], [1.756, 10.306, 18.825], [4.222, 0.712, 20.23], [1.463, 2.353, 23.457], [8.002, 7.602, 23.83], [5.006, 5.751, 17.853], [5.56, 7.608, 23.895], [5.424, 9.346, 19.787], [8.153, 0.863, 18.242], [5.982, 1.994, 14.283], [6.748, 0.473, 19.642], [4.125, 4.105, 22.364], [6.714, 2.356, 23.462], [5.242, 9.353, 22.073], [7.433, 7.838, 16.661], [9.172, 9.828, 18.804], [6.975, 8.112, 19.619], [10.284, 7.257, 19.717], [9.712, 4.281, 20.245], [4.456, 7.641, 20.306], [0.31, 7.602, 23.89], [2.718, 1.533, 18.889], [5.565, 0.605, 23.887], [9.377, 7.6, 22.362], [5.558, 4.105, 23.894], [8.576, 7.836, 18.429], [4.131, 0.607, 22.361], [2.75, 7.602, 23.832], [6.709, 5.854, 23.465], [5.246, 2.357, 22.072], [5.644, 2.292, 19.808], [5.238, 5.856, 22.079], [1.189, 8.469, 18.323], [2.719, 9.352, 21.877], [0.828, 5.484, 19.845], [3.352, 6.516, 17.038], [7.399, 2.79, 18.949], [1.462, 9.349, 23.457], [2.294, 1.875, 16.908], [7.971, 9.352, 21.878], [8.766, 4.152, 18.414], [0.308, 4.1, 23.891], [9.382, 0.601, 22.36], [6.712, 9.354, 23.459], [9.646, 2.411, 17.406], [4.869, 9.237, 17.929], [1.458, 5.849, 23.461], [4.441, 10.383, 15.298], [1.132, 3.506, 17.06], [4.262, 2.007, 15.749], [5.259, 4.364, 14.913], [7.936, 4.188, 16.521], [1.836, 4.676, 13.939], [0.462, 9.571, 11.344], [2.199, 6.658, 18.766], [7.38, 0.768, 13.115], [0.028, 5.845, 13.882], [2.82, 8.855, 14.306], [1.781, 3.346, 19.063], [5.886, 6.038, 19.866], [9.224, 9.292, 15.313], [0.342, 3.498, 15.163], [4.744, 7.39, 15.693], [0.303, 8.502, 13.393], [2.282, 8.192, 16.644], [8.827, 1.165, 14.652], [9.108, 10.485, 11.798], [6.469, 5.812, 16.28]]}, "structure_after_r2SCAN": {"cell_angstrom": [10.5, 10.5, 29.0], "elements": "O Si O O Si O O O O O O O Si Si O O Si Si O O Si O O O O O O Si Si O Si Si O Si Si Si O Si O O O Si Si O O O O O Si Si O O Si Si O O O O O O Si O O O O Si O O O O Si O O O O Hf O O Hf O O O O O O O Hf O O O O O O Hf O O O O Hf O O O Hf Hf O O Hf Hf O O O O O O O O Hf O Hf O Hf Hf O Hf O Hf O Hf O Hf Hf O Hf O O Hf O Hf Hf O O Hf O Hf Gd O O Gd Gd O Gd O Sr O Gd Sr O O O O O O Gd", "tags": "1110101000100111000001001001111110110001010111110001001000010100101100101222221122111122212121221122121111222111111212221222212121112121222112111111111111111111111", "positions_angstrom": [[2.187, 5.504, 9.927], [1.867, 6.606, 11.074], [10.448, 1.467, 10.255], [10.174, 3.996, 5.105], [2.378, 1.817, 12.564], [6.128, 1.006, 5.583], [5.673, 1.676, 10.058], [4.032, 7.667, 8.206], [0.287, 7.834, 7.421], [8.171, 8.088, 7.771], [6.914, 9.196, 11.468], [9.475, 1.37, 5.496], [5.433, 10.312, 6.477], [2.97, 4.215, 9.321], [9.866, 8.696, 9.715], [6.695, 7.148, 9.729], [9.619, 8.668, 8.171], [2.504, 10.096, 6.739], [2.319, 4.42, 5.484], [2.261, 8.677, 5.937], [0.765, 8.012, 5.877], [3.672, 1.796, 11.58], [1.303, 0.606, 6.366], [10.314, 9.224, 5.266], [7.649, 4.024, 13.829], [5.412, 8.695, 6.16], [7.575, 3.194, 5.407], [10.098, 7.006, 12.922], [5.899, 8.118, 10.733], [4.29, 3.985, 10.189], [6.087, 3.576, 13.749], [8.866, 1.221, 10.707], [10.196, 4.055, 9.723], [4.936, 7.294, 6.902], [4.863, 2.721, 10.998], [0.685, 2.907, 10.336], [6.409, 2.52, 7.709], [6.594, 1.3, 8.771], [6.242, 6.45, 7.349], [1.99, 2.921, 9.389], [8.523, 5.543, 8.329], [7.093, 8.105, 12.762], [10.264, 0.127, 6.15], [8.062, 0.98, 9.314], [1.292, 2.997, 11.893], [2.569, 6.364, 12.491], [5.674, 3.409, 12.184], [5.79, 7.263, 12.173], [9.132, 2.937, 5.814], [0.816, 5.0, 5.737], [6.099, 10.469, 7.96], [2.249, 8.061, 10.31], [6.217, 2.586, 6.084], [9.75, 4.507, 8.203], [0.268, 6.835, 11.4], [9.269, 3.171, 7.418], [0.504, 5.069, 7.335], [4.152, 6.164, 6.026], [0.719, 6.55, 5.173], [4.609, 8.966, 10.229], [3.755, 4.588, 6.256], [1.821, 0.321, 12.611], [2.544, 9.824, 8.331], [3.454, 4.271, 7.82], [6.913, 9.032, 14.06], [7.463, 6.754, 8.342], [2.775, 2.518, 13.962], [8.095, 2.265, 11.608], [3.888, 0.28, 6.336], [4.923, 3.544, 5.758], [3.328, 8.673, 9.234], [9.679, 10.195, 7.613], [7.028, 0.059, 16.582], [2.496, 2.084, 21.655], [10.27, 2.076, 21.85], [3.9, 7.325, 22.146], [2.528, 0.327, 23.606], [7.78, 0.328, 23.607], [8.834, 2.964, 15.072], [4.411, 1.913, 18.012], [10.264, 5.572, 21.854], [7.774, 3.826, 23.621], [-0.104, 4.912, 17.833], [4.659, 3.801, 20.113], [2.314, 4.892, 16.146], [8.462, 7.258, 12.805], [9.147, 3.822, 22.146], [2.524, 3.824, 23.616], [0.09, 0.321, 23.665], [10.034, 7.93, 17.039], [2.488, 5.57, 21.658], [7.644, 5.71, 18.306], [7.738, 5.57, 21.66], [5.65, 9.059, 16.065], [7.747, 2.086, 21.66], [10.271, 9.07, 21.847], [1.537, 10.234, 18.723], [4.047, 0.458, 20.049], [1.238, 2.075, 23.238], [7.777, 7.323, 23.611], [4.87, 5.619, 17.693], [5.336, 7.33, 23.675], [5.271, 9.111, 19.623], [7.98, 0.734, 18.105], [5.99, 2.037, 14.327], [6.583, 0.25, 19.456], [3.9, 3.826, 22.145], [6.489, 2.078, 23.242], [5.017, 9.075, 21.854], [7.306, 7.769, 16.515], [9.015, 9.681, 18.57], [6.821, 7.908, 19.436], [10.028, 7.081, 19.633], [9.518, 4.041, 20.066], [4.3, 7.392, 20.098], [0.086, 7.324, 23.67], [2.524, 1.43, 18.826], [5.34, 0.326, 23.668], [9.152, 7.321, 22.143], [5.333, 3.826, 23.674], [8.429, 7.651, 18.286], [3.906, 0.328, 22.142], [2.525, 7.323, 23.613], [6.484, 5.576, 23.246], [5.021, 2.079, 21.853], [5.497, 2.047, 19.684], [5.014, 5.578, 21.859], [0.996, 8.361, 18.256], [2.495, 9.074, 21.657], [0.633, 5.294, 19.705], [3.221, 6.479, 17.017], [7.232, 2.621, 18.84], [1.237, 9.071, 23.238], [2.131, 1.786, 16.854], [7.747, 9.074, 21.658], [8.601, 3.962, 18.246], [0.083, 3.822, 23.672], [9.157, 0.323, 22.14], [6.487, 9.075, 23.24], [9.52, 2.299, 17.257], [4.721, 9.058, 17.77], [1.233, 5.57, 23.242], [4.368, 10.273, 15.115], [1.002, 3.425, 16.954], [4.181, 1.852, 15.714], [5.097, 4.434, 14.688], [7.686, 3.921, 16.407], [1.848, 4.654, 13.931], [0.418, 9.531, 11.369], [1.972, 6.546, 18.681], [7.218, 0.745, 12.998], [-0.012, 5.801, 13.852], [2.704, 8.714, 14.277], [1.612, 3.294, 18.976], [5.777, 5.777, 19.705], [9.138, 9.293, 15.31], [0.242, 3.443, 15.068], [4.555, 7.321, 15.586], [0.195, 8.466, 13.393], [2.141, 8.156, 16.63], [8.728, 1.11, 14.5], [9.05, 10.473, 11.74], [6.363, 5.709, 16.118]]}, "run_times": ["melt and quench of 2 cells with the learned potential PET-MAD, 64 runs (163 atoms): 2,127 to 6,183 s each on 4 vCPUs (AMD EPYC, Intel Xeon).", "r²SCAN relaxation in VASP, 128 runs (163 atoms): 764 to 6,133 s each on 16 vCPUs (AMD EPYC, Intel Xeon).", "HSE06 single point in VASP, 4 runs (163 atoms): 1,410 to 1,821 s each on 16 vCPUs (AMD EPYC, Intel Xeon)."]}